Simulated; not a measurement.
{"material": "amorphous Sb₄₈Se₅₂", "family": "infrared chalcogenide glasses", "design": {"base": "Se", "second": "Sb", "second_percent": 48, "third": null, "third_percent": 0, "fourth": null, "fourth_percent": 0}, "nominal_atomic_percent": {"Sb": 48.0, "Se": 52.0}, "method": "One cell of this glass, which learned potentials quenched from the melt and DFT then relaxed. One cell's values scatter about the glass's. The melts were cooled under a load, which was chosen to bring six trial glasses near their measured densities. So fast a quench leaves more disorder than a real glass has, and the composition may really crystallise or unmix. VASP then calculated the cells in r²SCAN+rVV10 at one k-point, without spin. A cell counts as relaxed if no force is over 0.15 eV/Å. A learned potential proposes how the ions follow a strain or a field, and directions in which it slides are pinned. That can leave one cell's modulus a fifth too high. The moduli are Voigt's averages, an upper bound. Neighbours are counted within 0.4 Å of the sum of their covalent radii but not across four-membered rings, and their means are over the atoms. The mean bond length averages each kind of bond's median. The formation energy is from the elements' crystals and molecules, whose runs had their own cutoff and k-meshes, with no correction. The electrons' responses are plain r²SCAN's. The spectrum is of independent electrons on a finer mesh, with the empty bands raised by HSE06's shift. Tauc's line is fitted where α is 100,000 to 400,000 per cm. The index is at 1550 nm, from that spectrum alone. The index leaves out the defects' absorption, below the Tauc gap or under 0.25 eV in r²SCAN. A nearly gapless cell's index can be a fifth from the others'.", "check_against_measurements": {"summary": "Against measurements on chalcogenide films and glasses, this method's mean error, and its root-mean-square error in a change, were: density 3% low and 4% (32 cases, and 1 with no value); Young's modulus 14% low and 20% (32 cases); index 7% high and 11% (18 cases); dielectric constant κ 4% high and 24% (8 cases, and 2 with no value); Tauc gap 22% low and 29% (27 cases). Over amorphous materials of all sorts, they were 1% high and 2% for 50 bond lengths, and 1% high and 13% for 53 coordination numbers. Between like materials the Tauc gap did no better than predicting no change. There were too few cases to judge dielectric constant κ. No formation energy or thermal conductivity was compared.", "properties": {"density": {"bar": "met", "least_change_taken_as_resolved": "10%"}, "Young's modulus": {"bar": "missed, with an error in a change of 20%, against a bar of 13% and 44% for predicting no change", "least_change_taken_as_resolved": "22%"}, "refractive index": {"bar": "missed, with an error in a change of 11%, against a bar of 3.5% and 22% for predicting no change", "least_change_taken_as_resolved": "13%"}, "mean bond length": {"bar": "missed, with an error in a change of 2.7% among films, against a bar of 2% and 22% for predicting no change", "least_change_taken_as_resolved": "4%"}, "mean coordination number": {"bar": "missed, with an error in a change of 13% (15% among films), against a bar of 10% and 69% for predicting no change", "least_change_taken_as_resolved": "17%"}}, "failed": {"Tauc gap, between like materials": "an error in a change of 29%, against a bar of 9% and 24% for predicting no change"}}, "atoms_in_the_cell": {"Sb": 48, "Se": 52}, "density_g_per_cm3": 5.326, "youngs_modulus_gpa": 19.144, "mean_coordination": 2.54, "mean_bond_length_angstrom": 2.68, "formation_energy_ev_per_atom": -0.14, "static_dielectric_constant": 25.915, "refractive_index": 3.637, "tauc_gap_ev": 1.024, "bulk_modulus_gpa": 16.14, "shear_modulus_gpa": 7.35, "electronic_dielectric_constant": 11.84, "hse06_gap_between_levels_at_gamma_ev": 1.061, "failures": [], "structure_from_the_learned_potential": {"cubic_cell_side_angstrom": 14.383, "positions_angstrom": {"Sb": [[9.182, 2.125, 2.873], [12.762, 4.709, 7.553], [2.067, 3.439, 13.048], [7.515, 0.875, 5.517], [0.186, 1.696, 0.109], [11.344, 2.041, 10.053], [10.911, 1.67, 5.785], [13.898, 0.274, 12.022], [0.299, 10.305, 11.944], [6.851, 0.785, 1.666], [5.985, 11.587, 11.434], [12.919, 12.894, 9.037], [7.775, 9.819, 6.437], [5.327, 12.521, 6.175], [4.259, 0.671, 12.259], [13.952, 4.057, 11.752], [13.569, 11.827, 0.236], [10.816, 0.808, 0.925], [6.21, 6.209, 4.445], [1.772, 13.687, 3.223], [0.648, 7.659, 4.704], [12.927, 4.621, 3.239], [1.402, 13.532, 9.019], [13.839, 10.139, 9.187], [3.018, 7.347, 13.002], [1.291, 1.923, 5.902], [10.763, 7.405, 5.632], [11.139, 11.957, 3.371], [6.048, 0.341, 7.963], [13.778, 7.274, 0.549], [8.452, 13.302, 8.745], [8.79, 4.148, 7.371], [0.566, 10.481, 3.985], [1.262, 6.948, 9.718], [6.113, 4.047, 13.366], [13.257, 13.732, 2.445], [2.694, 10.553, 5.959], [6.266, 4.128, 8.791], [13.281, 13.081, 6.201], [5.88, 7.702, 10.527], [9.835, 9.805, 13.34], [5.515, 9.131, 1.949], [9.99, 8.207, 9.536], [9.041, 3.808, 13.422], [3.131, 5.101, 6.51], [8.905, 7.409, 2.024], [2.612, 7.17, 2.579], [3.488, 11.712, 0.264]], "Se": [[12.765, 1.594, 7.886], [9.532, 13.023, 1.636], [3.616, 2.586, 6.94], [8.597, 6.774, 6.964], [0.694, 4.531, 8.804], [1.957, 1.887, 3.401], [4.294, 11.447, 2.7], [5.35, 6.198, 7.438], [0.267, 4.719, 5.229], [1.238, 9.049, 0.891], [11.1, 4.598, 9.821], [5.253, 2.713, 1.046], [14.019, 6.689, 11.777], [11.504, 9.435, 11.339], [8.163, 12.965, 11.296], [12.681, 3.548, 14.009], [5.883, 12.469, 13.901], [10.782, 4.904, 4.798], [9.011, 1.501, 9.011], [6.275, 2.135, 11.56], [12.011, 13.115, 12.967], [12.58, 7.333, 7.514], [3.938, 4.977, 3.951], [5.251, 8.685, 4.49], [2.733, 9.433, 11.466], [9.633, 4.338, 1.531], [1.371, 12.767, 11.856], [10.04, 10.206, 7.822], [8.032, 9.895, 1.877], [3.339, 5.782, 10.837], [2.064, 13.702, 6.317], [5.491, 0.556, 3.975], [13.091, 10.529, 5.805], [7.201, 3.477, 5.38], [2.538, 14.103, 0.734], [2.397, 1.904, 10.916], [5.566, 7.911, 13.11], [9.759, 7.257, 13.95], [7.39, 5.602, 10.646], [12.868, 1.751, 4.181], [5.939, 10.674, 8.071], [8.936, 1.216, 13.505], [10.66, 13.362, 5.732], [8.011, 9.208, 10.916], [11.867, 9.944, 0.796], [7.68, 12.039, 5.081], [2.43, 8.057, 6.713], [1.127, 5.369, 1.365], [1.947, 10.972, 8.545], [4.466, 13.374, 10.266], [6.535, 6.325, 1.754], [12.683, 7.319, 2.931]]}}, "structure_relaxed_by_dft": {"cubic_cell_side_angstrom": 14.585, "positions_angstrom": {"Sb": [[9.31, 2.233, 2.934], [13.034, 4.785, 7.673], [2.013, 3.451, 13.251], [7.672, 1.001, 5.585], [0.109, 1.717, 0.098], [11.493, 2.036, 10.142], [11.167, 1.686, 5.847], [14.061, 0.167, 12.234], [0.186, 10.507, 11.97], [7.089, 0.78, 1.665], [6.018, 11.844, 11.497], [13.196, 12.902, 9.106], [7.834, 9.967, 6.646], [5.472, 12.773, 6.22], [4.373, 0.778, 12.435], [14.124, 4.137, 11.915], [13.801, 11.847, 0.272], [10.944, 0.891, 0.988], [6.153, 6.279, 4.485], [1.773, 13.91, 3.195], [0.547, 7.836, 4.747], [13.123, 4.749, 3.396], [1.448, 13.778, 9.144], [14.377, 10.268, 9.101], [2.995, 7.421, 13.202], [1.428, 1.916, 6.046], [10.908, 7.508, 5.869], [11.342, 12.158, 3.437], [6.168, 0.382, 7.987], [13.855, 7.296, 0.542], [8.571, 13.572, 8.884], [8.91, 4.227, 7.454], [0.965, 10.669, 4.016], [1.369, 6.991, 9.896], [6.234, 4.086, 13.579], [13.462, 13.851, 2.373], [3.103, 10.392, 6.038], [6.379, 4.227, 8.918], [13.537, 13.271, 6.275], [5.941, 7.835, 10.721], [10.014, 9.868, 13.416], [5.365, 9.24, 1.935], [10.002, 8.264, 9.685], [9.183, 3.862, 13.67], [3.126, 5.144, 6.652], [8.857, 7.658, 2.041], [2.478, 7.208, 2.574], [3.489, 11.943, 0.174]], "Se": [[12.907, 1.564, 7.957], [9.736, 13.227, 1.703], [3.747, 2.655, 7.028], [8.657, 6.818, 7.041], [0.764, 4.58, 8.983], [2.05, 1.883, 3.502], [4.294, 11.609, 2.619], [5.339, 6.241, 7.583], [0.244, 4.915, 5.343], [1.188, 9.005, 0.817], [11.256, 4.588, 9.882], [5.393, 2.651, 0.997], [14.384, 6.763, 12.037], [11.673, 9.259, 11.498], [8.222, 13.196, 11.425], [12.827, 3.585, 14.149], [5.872, 12.695, 13.986], [11.027, 5.016, 5.061], [9.105, 1.558, 9.257], [6.399, 2.226, 11.715], [12.246, 13.143, 13.17], [12.632, 7.399, 7.848], [3.881, 5.061, 4.049], [5.225, 8.817, 4.53], [2.58, 9.478, 11.606], [9.716, 4.422, 1.585], [1.375, 12.921, 12.01], [10.2, 10.239, 7.912], [7.849, 10.055, 1.747], [3.49, 5.921, 11.025], [2.131, 14.009, 6.501], [5.693, 0.447, 4.063], [13.57, 10.732, 5.741], [7.226, 3.573, 5.496], [2.638, 14.368, 0.749], [2.463, 1.979, 11.127], [5.52, 8.167, 13.276], [9.75, 7.358, 14.197], [7.469, 5.741, 10.788], [12.997, 1.849, 4.15], [6.125, 11.042, 8.271], [8.967, 1.269, 13.826], [10.895, 13.536, 5.77], [8.077, 9.41, 11.076], [12.045, 9.971, 0.719], [7.724, 12.032, 5.077], [2.288, 8.141, 6.935], [0.996, 5.375, 1.423], [2.206, 11.265, 8.658], [4.547, 13.738, 10.392], [6.539, 6.404, 1.838], [12.954, 7.5, 3.02]]}}, "run_times": ["melt and quench on a learned NEP in LAMMPS, and an anneal on PET-MAD-S 1.6, 6 runs (100 atoms): 722 to 860 s each on 4 vCPUs (AMD EPYC, Intel Xeon).", "r²SCAN+rVV10 relaxation in VASP, 6 runs (100 atoms): 578 to 2,541 s each on 16 vCPUs (AMD EPYC, Intel Xeon).", "r²SCAN response to a field in VASP, 3 runs (100 atoms): 1,702 to 3,765 s each on 16 vCPUs (AMD EPYC).", "r²SCAN+rVV10 elastic constants in VASP, 5 runs (100 atoms): 539 to 1,120 s each on 16 vCPUs (AMD EPYC).", "HSE06 levels in VASP, 3 runs (100 atoms): 133 to 164 s each on 16 vCPUs (AMD EPYC).", "r²SCAN optical spectrum in VASP, 3 runs (100 atoms): 327 to 635 s each on 16 vCPUs (AMD EPYC, Intel Xeon).", "r²SCAN+rVV10 force constants in VASP, 2 runs (100 atoms): 392 to 449 s each on 16 vCPUs (AMD EPYC)."]}